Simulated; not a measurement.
{"formula": "Rb2YbMgBi2", "space_group": "P-4m2", "property": "relaxed structure and formation energy", "method": {"name": "r²SCAN+rVV10", "program": "dft", "known_error": "On compounds with a large volume per atom in our tests, it missed measured formation enthalpies by 0.06 eV per atom and volumes by 1.7% on average. Its competing phases and elements may have used any of our builds. Put on one zero, their energies agreed within 0.13 meV per atom in nine of ten, but about one magnetic run in fifty ended in another state."}, "notes": ["A learned potential took the relaxation's first steps, and DFT finished it. No distortion of lower symmetry was looked for, except any that an order of spins or orbitals brings, so the crystal may be unstable against one.", "The hull is built from a list of measured and predicted phases of these elements, in the same method. Most of those were relaxed by a learned potential and then loosely by DFT, which in a few left the potential's cell as it was.", "Without spin–orbit coupling, which lowers free atoms of Tl, Pb, Bi and Po, the cohesive energy is too high.", "The formation energy is relative to bcc Rb, fcc Yb, hcp Mg and rhombohedral Bi.", "Our list of phases has no other structure of this formula, so none was compared.", "r²SCAN binds trivalent Yb too weakly, by about 0.6 eV for each Yb atom beyond its usual error, and divalent YbCl₂ by 0.4, in our tests against measurement.", "With spin–orbit coupling a gap in r²SCAN+rVV10 is usually too narrow, so it needn't be nearer the real one than the gap without."], "caution": "Some of these results are doubtful; see the notes after them.", "values": {"formation_energy_eV_per_atom": -0.724, "energy_above_hull_meV_per_atom": 0, "cohesive_energy_eV_per_atom": 2.53, "band_gap_eV": 0.11, "gap_is_direct": false, "least_direct_gap_eV": 0.14, "density_g_per_cm3": 5.72, "volume_Å3_per_atom": 38.07, "magnetic_order": "none", "formation_energy_with_spin_orbit_eV_per_atom": -0.699, "band_gap_with_spin_orbit_eV": 0.0, "states_at_fermi_level_with_spin_orbit_per_eV_per_atom": null, "dimensions_of_bonding": 3, "is_polar": false, "nearest_neighbours_Å": {"Mg–Bi": 3.1, "Yb–Bi": 3.1, "Rb–Bi": 3.84}, "neighbours": {"Rb": "5 Bi (1 at 3.84 and 4 at 3.87 Å), 2 Yb at 4.02 Å, 2 Mg at 4.02 Å and 4 Rb at 4.39 Å", "Yb": "4 Bi at 3.10 Å, 4 Mg at 3.63 Å and 4 Rb at 4.02 Å", "Mg": "4 Bi at 3.10 Å, 4 Yb at 3.63 Å and 4 Rb at 4.02 Å", "Bi": "2 Yb at 3.10 Å, 2 Mg at 3.10 Å and 5 Rb (1 at 3.84 and 4 at 3.87 Å)"}, "lowest_mixture_of_other_formulas": [{"formula": "RbMgBi", "space_group": "P4/nmm", "share_of_atoms": 0.5, "formation_energy_eV_per_atom": -0.618, "structure_is_by_analogy": true}, {"formula": "RbYbBi", "space_group": "P4/nmm", "share_of_atoms": 0.5, "formation_energy_eV_per_atom": -0.801, "structure_is_from": "OQMD"}], "energy_above_that_mixture_meV_per_atom": -14}, "structure": {"cell": {"a": 5.128, "c": 8.686}, "sites": [["Rb", "2g", 0, 0.5, 0.3571], ["Yb", "1a", 0, 0, 0], ["Mg", "1b", 0.5, 0.5, 0], ["Bi", "2g", 0, 0.5, 0.7991]], "relaxed_in": "r²SCAN+rVV10", "before_relaxation": {"source": "a calculated one from the Open Quantum Materials Database", "space_group": "P-4m2", "cell": {"a": 5.159, "c": 8.747}, "sites": [["Rb", "2g", 0, 0.5, 0.3529], ["Yb", "1a", 0, 0, 0], ["Mg", "1b", 0.5, 0.5, 0], ["Bi", "2g", 0, 0.5, 0.7979]]}}, "notes_on_the_results": {"notes": ["The values with spin–orbit coupling rest on a further run, with no atom moved. All the others leave it out. In our tests on four compounds of Pb, formation energies lay 0.12 eV per atom below measured enthalpies on average without the coupling, and 0.03 below with it. The states vary steeply with energy near the Fermi level, so their average can be far from the density at that level itself.", "With a gap as narrow as this crystal's, r²SCAN+rVV10 can put the wrong valley lowest, as it does in Ge.", "The relaxed crystal is itself among the listed phases, one from OQMD.", "No moments survive from a start with parallel spins. The first, coarse run had moments, which died in the relaxation.", "The band gap is indirect, from a point near k = (0.19, 0.19, 0.1) to Γ. The least direct gap lies at Γ. r²SCAN puts ytterbium's filled 4f states too high, so the real gap may be much wider than r²SCAN's. Here k is in the reciprocal axes of the conventional cell.", "With spin–orbit coupling any gap is at most 0.04 eV."]}, "run_times": {"relaxation_and_ground_state": ["The learned potential PET-MAD, first guess at the structure, which DFT may not use (6 atoms): 12 s on 4 vCPUs (AMD EPYC).", "r²SCAN+rVV10 single point, 5 runs (6 atoms): from 10 s (75 k-points, light settings) to 25 s (75 k-points, spin-polarised, light settings) on 4 vCPUs (Intel Xeon), summing to 83 s.", "r²SCAN+rVV10 relaxation, 2 runs (6 atoms, 150 k-points, spin-polarised, 6 steps): 18 to 37 s each on 16 vCPUs (Intel Xeon).", "r²SCAN+rVV10 relaxation (6 atoms, 150 k-points, 3 steps): 26 s on 4 vCPUs (Intel Xeon).", "r²SCAN+rVV10 single point with band energies, 2 runs (6 atoms, 100 k-points): 19 s (bands at 15 k-points) and 34 s (bands at 79 k-points) on 4 vCPUs (Intel Xeon).", "r²SCAN+rVV10+SOC single point with band energies (6 atoms, 75 k-points, bands at 12 k-points): 11 s on 16 vCPUs (AMD EPYC).", "r²SCAN+rVV10+SOC single point with density of states (6 atoms, 108 k-points, 864-point k-mesh for the density of states): 93 s on 16 vCPUs (Intel Xeon).", "Together these used 54 vCPU-minutes."]}}